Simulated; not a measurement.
{"material": "amorphous SiO₂/largely crystalline HfO₂ with an oxide layer of 75% Pm and 25% Mg", "family": "dipole layers between amorphous silica and largely crystalline hafnia", "design": {"dopant": "Pm", "codopant": "Mg", "share": 25}, "added_cations_1e14_per_cm2": {"Mg": 1.81, "Pm": 5.44}, "method": "Learned potentials made this structure. NEP89 quenched the two films, and PET-MAD relaxed them, and then, with every mass set to 25 u, melted the middle of the stack at 5000 K, held it at 3200 K for 4.5 ps, cooled it to 1400 K in 9 ps and then to 100 K, and relaxed it. r²SCAN in our DFT code at 500 eV (PAW, Γ point, dipole correction) then relaxed it for up to 12 steps, towards 0.12 eV/Å. Atoms tagged 0 stayed where the potentials put them, and those tagged 2 moved as one body. The undoped stacks' and crystalline oxides' values were calculated beforehand in our DFT code, with the same PAW files. A threshold shift is the vacuum step of a blank, which is the same stack with a layer of HfO₂, less this stack's. The learned potential is poor for open 4f shells, so it melted La in place of Pm, and only the DFT relaxation tells the two apart. There Pm is trivalent, with its 4f electrons held in the core, so their levels are left out of the gap.", "check_against_measurements": "This method missed its check: for six elements, differences between mean shifts were 0.32 V off, where 0.25 was allowed and predicting no change gives 0.44. That supports a large change's direction, and not its size. The other quantities are unchecked. No measured shift was compared for Pm.", "limits": "There is no silicon channel, gate metal or fixed charge, and the layer was put at the interface by hand. The potentials have no explicit long-range electrostatics. PET-MAD's energies favour large dipoles more than r²SCAN's do, so it probably exaggerates differences between layers. The slab's free faces can set its gap. The melt's height is fixed by an assumed volume for each oxide, which the added thickness mostly repeats.", "note": "This is one small glass. Its step scatters from glass to glass by 0.6 to 1.2 V, depending on the layer, so only the mean of many is a prediction. A state's shares are as our DFT code divides it among the atoms, and another division would give other shares.", "caution": "Some of these results are doubtful; see the notes after them.", "zero_of_the_shifts": "The blank only adds HfO₂ to HfO₂, which should shift nothing, yet its vacuum step lies 0.26 ± 0.05 V from that of the stack with no layer, for an unknown cause. So the zero of these shifts is unsure by about that much, and those from the blank were mostly more negative than the measured ones.", "threshold_shift_of_all_cells_V": {"mean": -0.619, "standard_error": 0.078, "cells": 128, "mean_from_the_stack_with_no_layer": -0.355}, "r2SCAN": {"vacuum_step_hafnia_less_silica_eV": -1.887, "slab_gap_eV": 3.797, "highest_filled_state_shares": {"O": 0.94, "Si": 0.0, "Hf": 0.03, "Pm": 0.02, "Mg": 0.0}, "lowest_empty_state_shares": {"O": 0.45, "Si": 0.0, "Hf": 0.51, "Pm": 0.04, "Mg": 0.0}, "threshold_shift_V": 0.063, "largest_force_left_eV_per_angstrom": 0.691, "dopants": {"Mg": {"effective_coordination_number": 4.34, "oxygen_bond_angstrom": 2.038, "share_of_its_oxygens_on_Si": 0.7, "share_of_its_oxygens_on_Hf": 0.4}, "Pm": {"effective_coordination_number": 4.98, "oxygen_bond_angstrom": 2.35, "share_of_its_oxygens_on_Si": 0.39, "share_of_its_oxygens_on_Hf": 0.71}}, "Si_O_Si_bridges": 41, "oxygens_on_one_Si": 14, "O_O_bonds": 0}, "structure_from_the_learned_potentials": {"cell_angstrom": [10.5, 10.5, 29.0], "elements": "O Si O O O O O O Si Si O O O Si O O O Si O O Si O O O Si Si O Si Si Si Si O O O O O O Si Si O Si O Si O O O O O Si Si O O O Si O O O Si O O Si O Si O O Si Si O O O O O Hf O O O Hf O O O O O O O O O Hf O Hf O O O O O O O Hf O O O O O Hf O Hf O O O Hf O Hf Hf Hf O O O Hf O Hf Hf O O O Hf Hf O Hf O Hf O O Hf O O O Hf O Hf Hf Hf O Hf O O O O Pm Mg Pm O O O Pm O Mg O O O O O Pm Pm Pm", "tags": "1100001100011111010100011011000110001000100101011100010010010101011010002121112222112222121221221112211112122222121211112112212221221111121221111111111111111111111", "positions_angstrom": [[0.296, 3.389, 12.962], [0.851, 1.109, 9.427], [7.84, 9.416, 5.741], [8.157, 5.403, 7.531], [1.144, 0.239, 5.988], [3.814, 4.537, 5.729], [6.688, 8.251, 12.648], [6.474, 0.976, 9.898], [5.002, 1.686, 6.264], [2.759, 5.348, 6.691], [5.724, 2.92, 5.518], [1.964, 4.746, 11.485], [5.587, 8.843, 10.416], [3.927, 1.953, 13.429], [7.845, 9.292, 10.15], [5.395, 2.416, 12.818], [7.448, 3.324, 9.039], [8.281, 5.451, 11.292], [1.737, 1.59, 8.11], [1.873, 8.094, 11.762], [8.158, 5.497, 5.903], [0.932, 2.723, 5.79], [3.029, 6.828, 6.11], [9.128, 4.902, 10.008], [10.167, 9.614, 14.017], [9.995, 9.21, 8.794], [10.232, 8.494, 10.229], [1.393, 3.247, 11.791], [6.322, 9.556, 6.307], [4.019, 7.942, 6.725], [8.679, 4.283, 8.581], [4.803, 5.817, 10.179], [7.358, 6.677, 10.69], [1.177, 5.092, 6.59], [6.14, 9.698, 7.925], [0.122, 8.522, 5.745], [2.82, 2.591, 12.405], [4.744, 5.787, 8.587], [5.435, 4.437, 5.972], [9.903, 0.354, 8.843], [6.023, 3.954, 12.931], [5.652, 0.36, 5.647], [0.051, 3.935, 6.368], [6.387, 1.582, 15.854], [9.838, 3.474, 7.763], [4.981, 3.131, 10.075], [8.956, 8.503, 7.781], [1.519, 10.435, 10.374], [0.825, 9.198, 11.221], [6.067, 2.425, 9.207], [4.578, 7.365, 8.162], [5.369, 8.294, 5.894], [9.338, 4.465, 5.414], [7.041, 8.202, 11.082], [8.583, 6.984, 5.503], [2.973, 9.179, 6.635], [0.837, 2.388, 10.482], [1.333, 9.26, 6.592], [5.412, 1.902, 7.809], [4.095, 2.742, 14.978], [9.041, 8.372, 6.159], [6.596, 3.844, 14.542], [1.845, 1.586, 6.49], [2.812, 8.001, 16.571], [5.596, 4.886, 7.534], [5.632, 2.97, 15.646], [6.468, 9.945, 9.481], [3.397, 1.702, 6.081], [10.429, 9.839, 12.414], [3.217, 5.222, 8.274], [0.969, 8.95, 8.148], [6.674, 5.241, 5.274], [6.55, 7.825, 23.3], [8.686, 4.49, 17.594], [0.006, 6.087, 23.674], [3.175, 4.267, 18.003], [3.064, 9.234, 14.841], [9.231, 2.614, 20.107], [2.448, 9.583, 23.721], [5.253, 9.574, 23.67], [2.767, 4.328, 21.897], [0.047, 4.338, 21.71], [6.514, 5.544, 19.18], [6.6, 2.883, 19.442], [2.449, 6.077, 23.715], [8.023, 0.828, 21.909], [6.549, 0.826, 23.297], [7.695, 9.579, 23.726], [2.036, 4.567, 19.653], [0.054, 0.83, 21.713], [3.385, 10.438, 16.453], [10.499, 2.59, 23.664], [2.772, 0.828, 21.906], [1.795, 8.026, 19.267], [5.304, 7.82, 21.712], [8.025, 7.833, 21.916], [5.574, 10.321, 16.666], [4.056, 2.657, 20.1], [9.359, 5.094, 15.172], [5.296, 4.324, 21.704], [2.443, 2.582, 23.716], [6.889, 10.246, 18.864], [5.546, 1.097, 19.67], [9.538, 9.582, 19.945], [0.134, 4.924, 16.678], [0.055, 7.844, 21.721], [1.595, 5.591, 15.487], [8.019, 4.334, 21.904], [3.887, 6.077, 22.187], [7.69, 2.579, 23.715], [9.137, 6.083, 22.2], [1.299, 4.331, 23.293], [5.019, 4.203, 19.081], [5.302, 0.821, 21.709], [1.759, 0.26, 18.646], [5.252, 6.07, 23.666], [3.011, 9.192, 18.289], [7.46, 9.508, 16.331], [10.427, 7.565, 19.496], [7.094, 8.293, 14.677], [5.248, 2.578, 23.662], [9.428, 7.981, 17.851], [4.829, 5.005, 12.755], [1.305, 7.833, 23.304], [1.3, 0.832, 23.298], [3.817, 5.705, 20.024], [3.888, 9.578, 22.192], [7.695, 6.076, 23.724], [9.132, 2.583, 22.19], [4.72, 1.282, 17.933], [0.005, 9.591, 23.684], [3.883, 2.578, 22.186], [0.709, 5.633, 18.658], [9.666, 0.503, 14.641], [4.264, 9.703, 20.009], [8.655, 9.811, 17.93], [9.694, 0.923, 17.866], [6.545, 4.327, 23.292], [0.158, 1.13, 19.583], [9.141, 9.583, 22.204], [2.773, 7.83, 21.908], [8.196, 4.288, 19.46], [0.497, 3.065, 16.26], [9.064, 6.085, 20.133], [6.505, 6.664, 15.504], [1.104, 9.132, 14.598], [2.443, 2.022, 17.182], [7.526, 5.15, 16.075], [0.685, 6.155, 13.352], [3.468, 7.4, 13.994], [1.314, 2.777, 19.293], [5.011, 8.613, 17.766], [6.106, 7.857, 19.532], [9.265, 6.045, 12.374], [3.874, 4.247, 11.055], [5.286, 9.274, 14.964], [5.591, 4.057, 16.869], [3.533, 0.434, 13.691], [7.347, 4.271, 12.031], [9.09, 8.415, 14.265], [3.831, 6.139, 15.914], [4.098, 7.363, 11.796], [9.353, 2.663, 14.554]]}, "structure_after_r2SCAN": {"cell_angstrom": [10.5, 10.5, 29.0], "elements": "O Si O O O O O O Si Si O O O Si O O O Si O O Si O O O Si Si O Si Si Si Si O O O O O O Si Si O Si O Si O O O O O Si Si O O O Si O O O Si O O Si O Si O O Si Si O O O O O Hf O O O Hf O O O O O O O O O Hf O Hf O O O O O O O Hf O O O O O Hf O Hf O O O Hf O Hf Hf Hf O O O Hf O Hf Hf O O O Hf Hf O Hf O Hf O O Hf O O O Hf O Hf Hf Hf O Hf O O O O Pm Mg Pm O O O Pm O Mg O O O O O Pm Pm Pm", "tags": "1100001100011111010100011011000110001000100101011100010010010101011010002121112222112222121221221112211112122222121211112112212221221111121221111111111111111111111", "positions_angstrom": [[0.527, 2.843, 13.119], [0.886, 1.066, 9.418], [7.84, 9.416, 5.741], [8.157, 5.403, 7.531], [1.144, 0.239, 5.988], [3.814, 4.537, 5.729], [7.509, 8.575, 12.45], [6.423, 1.07, 9.92], [5.002, 1.686, 6.264], [2.759, 5.348, 6.691], [5.724, 2.92, 5.518], [1.944, 4.567, 11.591], [5.796, 8.966, 10.454], [4.416, 1.914, 13.25], [7.994, 9.472, 9.883], [5.768, 2.447, 12.506], [7.448, 3.324, 9.039], [8.363, 5.6, 11.114], [1.737, 1.59, 8.11], [1.862, 7.963, 11.65], [8.158, 5.497, 5.903], [0.932, 2.723, 5.79], [3.029, 6.828, 6.11], [9.251, 4.991, 9.904], [10.858, 9.396, 14.149], [9.995, 9.21, 8.794], [10.218, 8.546, 10.28], [1.565, 2.995, 11.907], [6.322, 9.556, 6.307], [4.019, 7.942, 6.725], [8.679, 4.283, 8.581], [4.81, 5.854, 10.192], [7.488, 6.83, 10.447], [1.177, 5.092, 6.59], [6.14, 9.698, 7.925], [0.122, 8.522, 5.745], [3.144, 2.578, 12.423], [4.744, 5.787, 8.587], [5.435, 4.437, 5.972], [9.903, 0.354, 8.843], [6.305, 3.988, 12.736], [5.652, 0.36, 5.647], [0.051, 3.935, 6.368], [7.476, 1.695, 15.519], [9.838, 3.474, 7.763], [4.904, 3.255, 9.964], [8.956, 8.503, 7.781], [1.588, 10.354, 10.311], [0.884, 9.188, 11.225], [6.026, 2.502, 9.193], [4.578, 7.365, 8.162], [5.369, 8.294, 5.894], [9.338, 4.465, 5.414], [7.365, 8.359, 10.901], [8.583, 6.984, 5.503], [2.973, 9.179, 6.635], [0.984, 2.275, 10.527], [1.333, 9.26, 6.592], [5.412, 1.902, 7.809], [4.858, 2.557, 14.852], [9.041, 8.372, 6.159], [7.143, 3.856, 14.178], [1.845, 1.586, 6.49], [3.864, 7.923, 16.22], [5.596, 4.886, 7.534], [6.435, 2.931, 15.385], [6.536, 10.082, 9.423], [3.397, 1.702, 6.081], [10.756, 9.886, 12.555], [3.217, 5.222, 8.274], [0.969, 8.95, 8.148], [6.674, 5.241, 5.274], [7.461, 8.136, 22.8], [9.502, 4.533, 17.116], [0.917, 6.398, 23.174], [4.001, 4.517, 17.534], [3.876, 9.237, 14.625], [10.125, 2.944, 19.639], [3.359, 9.894, 23.221], [6.164, 9.886, 23.17], [3.678, 4.639, 21.397], [0.958, 4.65, 21.21], [7.394, 5.871, 18.691], [7.5, 3.202, 19.029], [3.36, 6.388, 23.215], [8.933, 1.14, 21.409], [7.459, 1.137, 22.797], [8.605, 9.89, 23.227], [2.882, 4.841, 19.186], [0.964, 1.141, 21.214], [4.224, 10.512, 16.231], [11.41, 2.901, 23.164], [3.683, 1.139, 21.406], [2.689, 8.065, 18.876], [6.214, 8.131, 21.212], [8.936, 8.144, 21.416], [6.43, 10.412, 16.32], [4.975, 2.918, 19.588], [10.113, 4.976, 14.814], [6.207, 4.636, 21.204], [3.353, 2.893, 23.216], [7.843, 10.506, 18.339], [6.558, 1.391, 19.178], [10.454, 9.868, 19.395], [1.012, 5.067, 16.268], [0.966, 8.155, 21.221], [2.257, 5.782, 14.917], [8.93, 4.645, 21.404], [4.798, 6.388, 21.687], [8.601, 2.89, 23.215], [10.048, 6.394, 21.7], [2.21, 4.642, 22.794], [5.884, 4.527, 18.629], [6.213, 1.132, 21.209], [2.551, 0.376, 18.25], [6.163, 6.382, 23.166], [3.905, 9.262, 17.927], [8.179, 9.36, 16.054], [11.286, 7.866, 19.003], [7.786, 8.241, 14.393], [6.158, 2.889, 23.163], [10.517, 8.296, 17.257], [5.012, 4.957, 12.882], [2.216, 8.144, 22.804], [2.21, 1.143, 22.798], [4.673, 5.977, 19.552], [4.799, 9.889, 21.692], [8.606, 6.387, 23.225], [10.043, 2.894, 21.69], [5.717, 1.572, 17.439], [0.915, 9.902, 23.185], [4.794, 2.89, 21.686], [1.47, 5.786, 18.187], [10.331, 0.08, 15.151], [5.152, 9.985, 19.548], [9.658, 10.063, 17.189], [10.428, 1.381, 17.393], [7.456, 4.638, 22.792], [0.981, 1.394, 19.092], [10.052, 9.894, 21.704], [3.684, 8.142, 21.409], [9.065, 4.584, 18.999], [1.537, 3.211, 16.07], [9.896, 6.441, 19.627], [7.062, 6.596, 15.069], [1.9, 9.082, 14.462], [3.464, 2.17, 17.05], [8.246, 5.173, 15.592], [0.784, 6.011, 13.06], [4.356, 7.629, 13.49], [2.259, 2.97, 18.979], [5.894, 8.785, 17.458], [7.131, 8.166, 19.108], [9.237, 6.133, 12.306], [3.939, 4.287, 11.194], [6.093, 9.434, 14.654], [6.402, 4.114, 16.514], [4.103, 0.375, 13.395], [7.354, 4.435, 11.614], [9.868, 8.112, 14.267], [4.579, 6.037, 15.127], [4.077, 7.654, 11.32], [10.093, 2.409, 15.11]]}, "notes_on_the_results": {"known_limit": "Where our DFT code holds a lanthanide's 4f shell in the core, it uses pslibrary's PAW files with an added f projector. That projector was set by agreement with VASP, so a repeat in VASP isn't wholly independent. "}, "run_times": ["melt and quench of 2 cells with the learned potential PET-MAD, 64 runs (163 atoms): 2,687 to 6,973 s each on 4 vCPUs (AMD EPYC, Intel Xeon).", "r²SCAN relaxation in our DFT code, 128 runs (163 atoms): 160 to 1,145 s each on 16 vCPUs (AMD EPYC, Intel Xeon).", "HSE06 single point in our DFT code, 4 runs (163 atoms): 549 to 961 s each on 16 vCPUs (AMD EPYC, Intel Xeon)."]}